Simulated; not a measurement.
{"formula": "Ba8Au2S", "space_group": "C2/m", "property": "Bader charges", "method": {"name": "r²SCAN, with Bader's analysis of the density", "program": "our DFT code", "known_error": "In our tests on over 100 crystals, our DFT code's and VASP's mean charges of an element differed by 0.01 e in the median, and by about 0.3 e at most, in perchlorates, where our DFT code's match a calculation with all the electrons."}, "notes": ["Sites are numbered by element in the order of the structure's list, and are given only where an element's atoms differ by 0.05 e or more.", "A Bader charge is not an oxidation state: in a salt it's usually smaller, and in an alloy it also counts how the atoms share the space.", "Our own script averages the atoms' charges, and gives any maximum of the density on a bond between two like atoms of a non-metal or metalloid to those atoms.", "Electrons between the atoms, as in an electride, count as an atom's unless the density has a maximum there.", "The values leave out spin–orbit coupling.", "The remaining notes are on the crystal's structure and ground state.", "r²SCAN can give a metal moments that are too large, or that the real one lacks, and can choose the wrong order."], "values": {"mean_charges_e": {"Ba": 0.61, "Au": -1.65, "S": -1.59}, "charges_of_unlike_sites_e": {"Ba1": 0.41, "Ba2": 0.93, "Ba3": 0.55}, "mean_basin_volumes_Å3": {"Ba": 53.0, "Au": 51.3, "S": 36.7}}, "structure": {"cell": {"a": 14.749, "b": 11.059, "c": 6.91, "beta": 90.43}, "sites": [["Ba", "4i", 0.1731, 0, 0.7457], ["Ba", "4i", 0.3852, 0, 0.2618], ["Ba", "8j", 0.1009, 0.2051, 0.2398], ["Au", "4i", 0.3943, 0, 0.7634], ["S", "2a", 0, 0, 0]], "relaxed_in": "r²SCAN", "starting_structure": "a calculated one from the Alexandria database"}, "ground_state": {"method": "r²SCAN", "program": "our DFT code", "energy_above_hull_meV_per_atom": 72, "magnetic_order": "ferromagnetic", "kind_of_order_is_decided_in_this_method": false}, "run_times": {"this_property": ["Our DFT code, r²SCAN single point with Bader charges, 2 runs (11 atoms, 192 k-points, spin-polarised): 1.9 to 6.1 min each on 16 vCPUs (AMD EPYC)."]}}